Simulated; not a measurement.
{"formula": "PrNi2As2", "space_group": "I4/mmm", "property": "Bader charges", "method": {"name": "r²SCAN, with Bader's analysis of the density", "program": "our DFT code", "known_error": "In our tests on ten compounds of lanthanides with 4f in the core, our DFT code's charge on the lanthanide was 0.03 to 0.08 e higher than VASP's, and no other element's differed by more."}, "notes": ["A Bader charge is not an oxidation state: in a salt it's usually smaller, and in an alloy it also counts how the atoms share the space.", "Our own script averages the atoms' charges, and gives any maximum of the density on a bond between two like atoms of a non-metal or metalloid to those atoms.", "Electrons between the atoms, as in an electride, count as an atom's unless the density has a maximum there.", "The remaining notes are on the crystal's structure and ground state.", "A real form can lie above another if it is made at high pressure or temperature. DFT can also misrank two forms, as r²SCAN puts rutile above anatase, and hcp Co above bcc.", "Pr is calculated as trivalent, with its 4f electrons held in the core, so their moment and levels are left out. Its PAW file is pslibrary's, regenerated with an added f projector that was set by agreement with VASP."], "caution": "The crystal's structure or ground state is in some doubt; see the notes after the results.", "values": {"mean_charges_e": {"Pr": 1.57, "Ni": -0.08, "As": -0.7}, "mean_basin_volumes_Å3": {"Pr": 19.8, "Ni": 12.8, "As": 19.5}}, "structure": {"cell": {"a": 4.099, "c": 10.04}, "sites": [["Pr", "2a", 0, 0, 0], ["Ni", "4d", 0, 0.5, 0.25], ["As", "4e", 0, 0, 0.365]], "relaxed_in": "r²SCAN", "starting_structure": "a calculated one from the Materials Project"}, "ground_state": {"method": "r²SCAN", "program": "our DFT code", "energy_above_hull_meV_per_atom": 22, "magnetic_order_without_4f_moments": "none"}, "notes_on_the_results": {"notes": ["The remaining notes are on the crystal's structure and ground state.", "The crystal lies 22 meV per atom above another structure of this formula, one from the Materials Project in space group P4/nmm."]}, "run_times": {"this_property": ["Our DFT code, r²SCAN single point with Bader charges (5 atoms, 1,125 k-points): 19 s on 4 vCPUs (AMD EPYC)."]}}